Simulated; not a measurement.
{"formula": "Pt5AuSi", "space_group": "P4/mmm", "property": "relaxed structure and formation energy", "method": {"name": "r²SCAN", "program": "our DFT code", "known_error": "On alloys and other crystals with few anions or none in our tests, it missed measured formation enthalpies by 0.05 eV per atom and volumes by 1.5% on average. Its competing phases and elements may have used any of our builds. Put on one zero, their energies agreed within 0.13 meV per atom in nine of ten, but about one magnetic run in fifty ended in another state."}, "notes": ["A learned potential took the relaxation's first steps, and DFT finished it. No distortion of lower symmetry was looked for, except any that an order of spins or orbitals brings, so the crystal may be unstable against one.", "The values with spin–orbit coupling rest on a further run, with no atom moved. All the others leave it out. In our tests on six compounds, our DFT code and VASP differed by 0.01 eV per atom on average in the coupling's effect on the formation energy.", "The hull is built from a list of measured and predicted phases of these elements, in the same method. Most of those were relaxed by a learned potential and then loosely by DFT, which in a few left the potential's cell as it was.", "In our tests the cohesive energies of 22 transition metals missed by 0.4 eV per atom on average, and a compound carries its elements' errors in proportion.", "The states at the Fermi level are averaged over about 0.1 eV.", "A label such as Pt1 counts that element's sites, in the structure's order.", "The formation energy is relative to fcc Pt, fcc Au and diamond Si.", "Our list of phases has no other structure of this formula, so none was compared."], "structure": {"cell": {"a": 3.921, "c": 7.146}, "sites": [["Pt", "1a", 0, 0, 0], ["Pt", "4i", 0, 0.5, 0.2976], ["Au", "1c", 0.5, 0.5, 0], ["Si", "1b", 0, 0, 0.5]], "relaxed_in": "r²SCAN", "before_relaxation": {"source": "a calculated one from the Alexandria database", "space_group": "P4/mmm", "cell": {"a": 3.962, "c": 7.168}, "sites": [["Pt", "1a", 0, 0, 0], ["Pt", "4i", 0, 0.5, 0.2974], ["Au", "1c", 0.5, 0.5, 0], ["Si", "1b", 0, 0, 0.5]]}}, "values": {"formation_energy_eV_per_atom": -0.304, "energy_above_hull_meV_per_atom": 41, "cohesive_energy_eV_per_atom": 5.52, "band_gap_eV": 0.0, "states_at_fermi_level_per_eV_per_atom": 0.66, "unenhanced_sommerfeld_coefficient_mJ_per_K2_per_mol_of_atoms": 1.56, "density_g_per_cm3": 18.14, "volume_Å3_per_atom": 15.7, "magnetic_order": "none", "formation_energy_with_spin_orbit_eV_per_atom": -0.285, "band_gap_with_spin_orbit_eV": 0.0, "states_at_fermi_level_with_spin_orbit_per_eV_per_atom": 0.57, "dimensions_of_bonding": 3, "is_polar": false, "nearest_neighbours_Å": {"Pt–Si": 2.44, "Pt–Au": 2.77}, "neighbours": {"Pt1": "4 Au at 2.77 Å and 8 Pt at 2.89 Å [cuboctahedron]", "Pt2": "2 Si at 2.44 Å (107° apart), 7 Pt (4 at 2.77 and 3 at 2.89 Å) and 2 Au at 2.89 Å", "Au": "12 Pt (4 at 2.77 and 8 at 2.89 Å) [cuboctahedron]", "Si": "8 Pt at 2.44 Å [cube]"}, "shortest_distances_of_other_pairs_Å": {"Au–Au": 3.92, "Si–Si": 3.92}, "lowest_mixture_of_other_formulas": [{"formula": "Pt5Si2", "space_group": "I4/m", "share_of_atoms": 0.5, "formation_energy_eV_per_atom": -0.69, "structure_is_from": "our own calculations"}, {"formula": "Pt", "share_of_atoms": 0.357}, {"formula": "Au", "share_of_atoms": 0.143}], "energy_above_that_mixture_meV_per_atom": 41}, "notes_on_the_results": {"notes": ["No lower state came from starting with parallel or opposed spins."]}, "run_times": {"relaxation_and_ground_state": ["The learned potential PET-MAD, first guess at the structure, which DFT may not use (7 atoms): 10 s on 4 vCPUs (AMD EPYC).", "Our DFT code, r²SCAN single point, 12 runs: from 6 s (7 atoms, 294 k-points, light settings) to 24 s (14 atoms, 196 k-points, spin-polarised, light settings) on 4 vCPUs (AMD EPYC), summing to 2.5 min.", "Our DFT code, r²SCAN relaxation (7 atoms, 384 k-points, 6 steps): 13 s on 4 vCPUs (AMD EPYC).", "Our DFT code, r²SCAN relaxation (7 atoms, 810 k-points, 5 steps): 10 s on 16 vCPUs (AMD EPYC).", "Our DFT code, r²SCAN single point with band energies (7 atoms, 392 k-points, bands at 205 k-points): 14 s on 4 vCPUs (AMD EPYC).", "Our DFT code, r²SCAN single point with density of states (7 atoms, 216 k-points, 1,728-point k-mesh for the density of states): 11 s on 4 vCPUs (AMD EPYC).", "Our DFT code, r²SCAN+SOC single point with density of states (7 atoms, 216 k-points, 1,728-point k-mesh for the density of states): 14 s on 16 vCPUs (AMD EPYC).", "Together these used 19 vCPU-minutes."]}}